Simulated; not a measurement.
{"formula": "LaTaO4", "space_group": "Cmc2_1", "property": "point defect", "of": {"defect": "interstitial O"}, "method": {"name": "r²SCAN supercell at one k-point, searched from several starting structures in PBEsol, corrected for its size, and set against HSE06's band edges", "program": "VASP 6.6.1, with our DFT code for the band edges and the permittivity, and pydefect 0.10.1 for the correction", "known_error": "This sort of defect wasn't checked systematically, but donors' levels deeper than 0.1 eV were 0.4 eV from measured ones on average, and anion vacancies' 0.6 eV; formation energies were 0.5 eV off for Schottky and Frenkel pairs, nearly all in halides, and a like calculation of neutral oxygen vacancies was 0.8 eV off."}, "notes": ["Charges from 0 to −2 were calculated, in a supercell of 60 atoms whose images lie 9.5 Å apart. There, at one mean-value k-point, away from Γ, VASP relaxed 22 defect structures with PBEsol, and then, with r²SCAN, the best at each charge that the defect held. A relaxation stops, often at its first step in the second functional, once it is predicted to gain under 4 meV more in the first or 8 meV in the second, and that gain is counted. One that runs out of steps may have up to 50 meV left. The size correction (after Kumagai and Oba) uses a static permittivity of 27 to 67 by axis.", "Each charge's spin was chosen in PBEsol, at a k-point that splits degenerate levels, so a higher one may be the true one. Only its likeliest places were calculated, so a lower one may have been missed. Only the nearest neighbours are listed, so longer bonds may be left out. In such a compound of Ta, HSE06's gap may be too wide as well as too narrow, and the levels' depths err with it. The edges' error also passes into the formation energies of charged states, and of those with a shallow or localised carrier.", "The remaining notes are on the crystal's structure and ground state.", "In a wide-gap oxide of Ti, V, Nb, Ta, Mo or W, the gap in r²SCAN is typically 0 to 15% below the measured edge of absorption, by our tests."], "caution": "Some of these results are doubtful; see the notes after them.", "values": {"host_band_gap_eV": 4.91, "stable_charges": [0, -2], "further_charges_may_be_stable": true, "transition_levels": [{"charges": "0/-2", "above_valence_band_eV": 2.18, "below_conduction_band_eV": 2.73}], "formation_energy_with_fermi_level_at_valence_band_top_eV": {"0": 2.06, "-1": 4.44, "-2": 6.42}, "formation_energy_with_fermi_level_in_mid_gap_eV": 1.51, "growth_for_these_energies": {"favours_the_defect": "most", "chemical_potentials_from_elements_at_0_K_eV": {"O": -1.1}, "in_equilibrium_with": ["O₂ gas at 1000 K and 1 bar"]}, "opposite_growth": {"chemical_potentials_from_elements_at_0_K_eV": {"O": -4.64}, "in_equilibrium_with": ["elemental Ta", "solid La₃TaO₇ from the Materials Project"], "adds_to_formation_energy_eV": 3.54}}, "structure": {"cell": {"a": 3.952, "b": 14.707, "c": 5.649}, "sites": [["La", "4a", 0, 0.1712, 0], ["Ta", "4a", 0, 0.4148, 0.0473], ["O", "4a", 0, 0.0865, 0.5801], ["O", "4a", 0, 0.301, 0.2536], ["O", "4a", 0, 0.3367, 0.7804], ["O", "4a", 0, 0.4692, 0.3901]], "relaxed_in": "r²SCAN", "starting_structure": "a measured one from the Crystallography Open Database"}, "ground_state": {"method": "r²SCAN", "program": "our DFT code", "energy_above_hull_meV_per_atom": 0, "magnetic_order": "none"}, "notes_on_the_results": {"notes": ["The perfect crystal gains by a distortion that a defect or a carrier set off in the larger supercell, so it is probably unstable at 0 K, and these numbers are for the undistorted form.", "Aligned by the mean electrostatic potential, HSE06's valence-band top lies 0.69 eV below r²SCAN's, and its conduction-band bottom 0.35 eV above r²SCAN's, whose gap is 3.87 eV with the supercell's settings. These values leave out spin–orbit coupling, which narrows the ground state's gap by 0.05 eV. Unless it is said below, a deep level stays put while those edges move, so its depth changes by that edge's shift.", "With r²SCAN, VASP also ran the states that are stable or nearly so in a larger supercell, of 120 atoms whose images lie 12.3 Å apart, but at a charge of 0, a distortion arises there by which the perfect crystal itself gains 0.06 eV. So they all keep the first cell's energies, of which that state's is less sure than usual.", "The level (0/−2) takes more than one electron at once (negative U), and there the charge −1 lies 0.20 eV higher.", "At a charge of −2, it has 2 Ta at 2.02 to 2.09 Å, 1 O at 2.34 Å and 1 La at 2.47 Å, and one O atom has moved 0.7 Å away from it. At a charge of 0, it has 1 O at 1.49 Å, and one O atom has moved 0.7 Å away from it.", "From its element at 0 K, whatever else that would form, it costs 1.10 eV less.", "At a charge of 0 the defect can capture an electron from the conduction-band bottom, which frees 2.53 eV. Its luminescence isn't settled, since with the atoms held the charge of −1 didn't stay on the defect, so these numbers are only for information. The atoms then move, by 4.7 amu^½ Å in mass-weighted distance, and give 2.57 eV to phonons, which is more than that, so it gives off no light. Of that relaxation, 0.21 eV is the correction for the cell's size, mostly for the ions' polarisation beyond it. The motion and its forces are only those within the cell. By the forces that set off that motion, the phonons' mean energy is 12 meV, and so the Huang–Rhys factor is 215. The two states' parabolas cross 0.00 eV up, which is the classical barrier to capture without light. Any error in HSE06's gap passes into these energies. This capture is at the level (0/−1), 2.38 eV above the valence-band top and 2.53 eV below the conduction-band bottom. That isn't among the levels above, since the state at a charge of −1 misses being stable by 0.20 eV where it comes nearest. In that state, with one unpaired electron and 91% of the atoms' spin on two O, it has 1 O at 1.99 Å and 2 Ta at 2.09 to 2.14 Å, and one O atom has moved 1.0 Å away from it.", "No run was made at a positive charge, since the search stops where PBEsol shows no level of the defect's own for more holes, so such a state isn't ruled out.", "O₂ is taken as no richer than at 1000 K and 1 bar, and all else is at 0 K. With the Fermi level less than 1.70 eV below the conduction-band bottom its energy is below zero, so it would form until it had pushed the Fermi level back.", "Another form of this crystal is 5 meV per atom lower, so this one may be unstable to a distortion that this supercell can't hold."]}, "run_times": {"this_property": ["Our DFT code, HSE06 single point with band energies (12 atoms, 36 k-points, bands at 6 k-points): 65 s on 16 vCPUs (AMD EPYC).", "Our DFT code, r²SCAN single point with band energies (12 atoms, 135 k-points, bands at 4 k-points): 10 s on 4 vCPUs (AMD EPYC).", "Our DFT code, r²SCAN DFPT Γ-point phonons, permittivity and Born charges with their ground state (12 atoms, 48 k-points, further k-points of its own for the field's response): 23 s on 16 vCPUs (AMD EPYC).", "pydefect, finite-size charge corrections, 17 runs: 2 to 3 s each on 4 vCPUs, summing to 46 s.", "Its runs, timed or not, include those on the perfect crystal, and any on an element, but not those behind its hull of competing phases."]}}